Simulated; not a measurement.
{"formula": "CaCuAs", "space_group": "P6_3/mmc", "property": "relaxed structure and formation energy", "method": {"name": "r²SCAN", "program": "dft", "known_error": "On compounds other than oxides and halides in our tests, it missed measured formation enthalpies by 0.06 eV per atom and volumes by 1.6% on average. Its competing phases and elements may have used any of our builds. Put on one zero, their energies agreed within 0.13 meV per atom in nine of ten, but about one magnetic run in fifty ended in another state."}, "notes": ["A learned potential took the relaxation's first steps, and DFT finished it. No distortion of lower symmetry was looked for, except any that an order of spins or orbitals brings, so the crystal may be unstable against one.", "The hull is built from a list of measured and predicted phases of these elements, in the same method. Most of those were relaxed by a learned potential and then loosely by DFT, which in a few left the potential's cell as it was.", "In our tests the cohesive energies of 22 transition metals missed by 0.4 eV per atom on average, and a compound carries its elements' errors in proportion.", "The formation energy is relative to fcc Ca, fcc Cu and black As (not its usual form)."], "caution": "Some of these results are doubtful; see the notes after them.", "structure": {"cell": {"a": 4.158, "c": 7.945}, "sites": [["Ca", "2a", 0, 0, 0], ["Cu", "2c", "1/3", "2/3", 0.25], ["As", "2d", "1/3", "2/3", 0.75]], "relaxed_in": "r²SCAN", "before_relaxation": {"source": "a calculated one from the Materials Project", "space_group": "P6_3/mmc", "cell": {"a": 4.158, "c": 7.969}, "sites": [["Ca", "2a", 0, 0, 0], ["Cu", "2c", "1/3", "2/3", 0.25], ["As", "2d", "1/3", "2/3", 0.75]]}}, "values": {"formation_energy_eV_per_atom": -0.946, "energy_above_hull_meV_per_atom": 0, "cohesive_energy_eV_per_atom": 3.9, "band_gap_eV": 0.12, "gap_is_direct": false, "least_direct_gap_eV": 0.9, "density_g_per_cm3": 4.98, "volume_Å3_per_atom": 19.83, "magnetic_order": "none", "dimensions_of_bonding": 3, "is_polar": false, "nearest_neighbours_Å": {"Cu–As": 2.4, "Ca–Cu": 3.12}, "neighbours": {"Ca": "6 Cu at 3.12 Å and 6 As at 3.12 Å [CaAs₆ octahedron, angles 84 to 96°]", "Cu": "3 As at 2.40 Å and 6 Ca at 3.12 Å [CuAs₃ trigonal plane]", "As": "3 Cu at 2.40 Å and 6 Ca at 3.12 Å"}, "shortest_distances_of_other_pairs_Å": {"Ca–Ca": 3.97}, "lowest_mixture_of_other_formulas": [{"formula": "CaAs", "space_group": "P-62m", "share_of_atoms": 0.667, "formation_energy_eV_per_atom": -1.288, "structure_is_from": "the Materials Project"}, {"formula": "Cu", "share_of_atoms": 0.333}], "energy_above_that_mixture_meV_per_atom": -87}, "notes_on_the_results": {"notes": ["With a gap as narrow as this crystal's, r²SCAN can put the wrong valley lowest, as it does in Ge.", "Through its 6 As, Ca shares faces with 2 Ca, edges with 6 Ca and 6 Cu, and corners with 12 Ca (Ca–As–Ca 135°) and 6 Cu. Through its 3 As, Cu shares edges with 6 Ca, and corners with 6 Ca and 6 Cu (Cu–As–Cu 120°).", "Learned potentials relaxed some other structures of this formula and put them higher, and DFT didn't calculate them. The nearest are in space groups Pnma and P4/nmm, and are estimated to lie about 90 and 90 meV per atom higher.", "The relaxed crystal is itself among the listed phases, one from the Materials Project, and the Materials Project or the COD lists a sample in its space group.", "No moments survive from a start with parallel spins.", "The band gap is indirect, from Γ to a point near k = (0.5, 0, 0.33). The least direct gap lies at Γ. Here k is in the reciprocal axes of the conventional cell.", "In r²SCAN, a gap as narrow as this crystal's is often half the real one, or less."]}, "run_times": {"relaxation_and_ground_state": ["r²SCAN single point, 5 runs (6 atoms): from 5 s (144 k-points, light settings) to 9 s (600 k-points) on 4 vCPUs (AMD EPYC), summing to 36 s.", "r²SCAN relaxation (6 atoms, 196 k-points, 5 steps): 10 s on 4 vCPUs (AMD EPYC).", "r²SCAN single point with band energies, 3 runs (6 atoms, 256 k-points): from 10 s (bands at 26 k-points) to 16 s (bands at 109 k-points) on 4 vCPUs (AMD EPYC), summing to 36 s.", "Together these used 5.5 vCPU-minutes."]}}